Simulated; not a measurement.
{"formula": "AgF3", "space_group": "P6_122", "property": "band gap under pressure", "method": {"name": "r²SCAN, from cells of slightly less and more volume with the shape and atoms relaxed, at 0 K", "program": "dft", "known_error": "In our tests of r²SCAN on nine mostly stiff crystals without moments, the gap's dE/d ln V was on average 1.0 eV from the measured one and its dE/dP 7 meV per GPa, though a soft crystal's error per GPa can be many times that."}, "notes": ["The remaining notes are on the crystal's structure and ground state.", "In our tests on oxides and fluorides of Cu or Ag that is beyond divalent, the gap in r²SCAN was typically 45 to 65% narrower than HSE06's, which may itself be too wide."], "structure": {"cell": {"a": 5.032, "c": 15.417}, "sites": [["Ag", "6b", 0.2792, 0.5584, 0.25], ["F", "6a", 0.2316, 0, 0], ["F", "12c", 0.1315, 0.4615, 0.6634]], "relaxed_in": "r²SCAN", "starting_structure": "a calculated one from the Materials Project"}, "values": {"gap_slope_with_pressure_meV_per_GPa": -94.4, "gap_slope_with_log_volume_eV": 3.37, "least_direct_gap_slope_with_log_volume_eV": 2.95, "hydrostatic_bulk_modulus_GPa": 35.7}, "ground_state": {"method": "r²SCAN", "program": "dft", "energy_above_hull_meV_per_atom": 0, "band_gap_eV": 0.68, "magnetic_order": "none"}, "notes_on_the_results": {"notes": ["With 2% less and more volume (steps of 0.02 in ln V), and the shape and atoms relaxed, the pressure changes by +0.77 and −0.66 GPa, which is a bulk modulus of 35.7 GPa. Each 1% of volume changes a by 0.48% and c by 0.04%.", "The r²SCAN gap changes by −66 meV when squeezed and by +69 meV when stretched, so dE/d ln V is 3.37 eV and dE/dP is −94.4 meV per GPa.", "The least direct gap changes by −58 meV when squeezed and by +60 meV when stretched, so its dE/d ln V is 2.95 eV and its dE/dP is −82.9 meV per GPa."]}, "run_times": {"this_property": ["r²SCAN relaxation in a fixed cell, 5 runs (24 atoms, 192 k-points): from 14 s (1 step) to 28 s (4 steps) on 16 vCPUs (AMD EPYC), summing to 1.9 min.", "r²SCAN single point with band energies, 3 runs (24 atoms, bands at 14 k-points): from 20 s (98 k-points) to 24 s (72 k-points) on 4 vCPUs (AMD EPYC), summing to 66 s.", "Together these used 35 vCPU-minutes."]}}